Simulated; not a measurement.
{"material": "amorphous Zr₃₅Si₃₃Ti₃₂ oxide", "family": "amorphous high-κ oxides", "design": {"base": "Ti", "second": "Zr", "second_percent": 35, "third": "Si", "third_percent": 33, "fourth": null, "fourth_percent": 0, "nitrogen": 0}, "nominal_atomic_percent": {"O": 66.67, "Si": 11.0, "Ti": 10.67, "Zr": 11.67}, "method": "One cell of this glass, which learned potentials quenched from the melt and DFT then relaxed. One cell's values scatter about the glass's. Springs kept the hot anions from pairing. So fast a quench leaves more disorder than a real glass has, and the composition may really crystallise or unmix. VASP then calculated the cells in r²SCAN+rVV10 at one k-point, without spin. A cell counts as relaxed if no force is over 0.15 eV/Å. A learned potential proposes how the ions follow a strain or a field, and directions in which it slides are pinned. That can leave one cell's modulus a fifth too high. The moduli are Voigt's averages, an upper bound. Neighbours are counted within 1.32 times the cation's usual distance to its three nearest anions, and their means are over the cations. The mean bond length averages each kind of bond's median. The formation energy is from the elements' crystals and molecules, whose runs had their own cutoff and k-meshes, with no correction. The electrons' responses are plain r²SCAN's. The spectrum is of independent electrons on a finer mesh, with the empty bands raised by HSE06's shift. Tauc's line is fitted where α is 30,000 to 200,000 per cm, and no gap is given where it ends well below the cells' lowest transitions. The index is at 633 nm, from ε∞ in a finite field, with that spectrum's dispersion.", "check_against_measurements": {"summary": "Against measurements on dense films and bulk glasses of oxides and oxynitrides, this method's mean error, and its root-mean-square error in a change, were: density 1% low and 5% (45 cases); Young's modulus 18% low and 21% (29 cases); index 1% high and 3% (34 cases); dielectric constant κ 3% low and 37% (76 cases); Tauc gap 13% low and 23% (31 cases, and 1 with no value). Over amorphous materials of all sorts, they were 1% high and 2% for 50 bond lengths, and 1% high and 13% for 53 coordination numbers. No formation energy or thermal conductivity was compared.", "properties": {"density": {"bar": "met", "least_change_taken_as_resolved": "12%"}, "Young's modulus": {"bar": "missed, with an error in a change of 21% (23% among films), against a bar of 11% and 64% for predicting no change", "least_change_taken_as_resolved": "26%"}, "refractive index": {"bar": "missed, with an error in a change of 4.1% among films, against a bar of 3.5% and 19% for predicting no change", "least_change_taken_as_resolved": "7%"}, "dielectric constant κ": {"bar": "missed, with an error in a change of 37% (45% among films), against a bar of 15% and 90% for predicting no change", "least_change_taken_as_resolved": "57%"}, "Tauc gap": {"bar": "missed, with an error in a change of 23%, against a bar of 9% and 39% for predicting no change", "least_change_taken_as_resolved": "26%"}, "mean bond length": {"bar": "missed, with an error in a change of 2.7% among films, against a bar of 2% and 22% for predicting no change", "least_change_taken_as_resolved": "4%"}, "mean coordination number": {"bar": "missed, with an error in a change of 13% (15% among films), against a bar of 10% and 69% for predicting no change", "least_change_taken_as_resolved": "17%"}}}, "known_limit": "In the comparison with measurements, five of nine films with much La or Zr had a calculated κ of 1.6 to 1.8 times the measured one, though two of LaLuO₃ had a third too little. So a rise in κ that comes from adding either may not be real.", "atoms_in_the_cell": {"O": 68, "Si": 11, "Ti": 11, "Zr": 12}, "density_g_per_cm3": 3.984, "youngs_modulus_gpa": 115.432, "mean_coordination": 5.294, "mean_bond_length_angstrom": 1.95, "formation_energy_ev_per_atom": -3.29, "static_dielectric_constant": 16.334, "refractive_index": 2.043, "tauc_gap_ev": 4.124, "bulk_modulus_gpa": 92.704, "shear_modulus_gpa": 44.656, "electronic_dielectric_constant": 4.013, "hse06_gap_between_levels_at_gamma_ev": 4.078, "failures": [], "structure_from_the_learned_potential": {"cubic_cell_side_angstrom": 10.821, "positions_angstrom": {"O": [[7.697, 7.534, 8.536], [4.514, 6.061, 4.978], [6.62, 5.461, 8.596], [9.171, 5.007, 9.242], [4.189, 4.316, 9.071], [3.458, 7.927, 0.916], [0.942, 4.452, 9.189], [4.848, 7.158, 7.637], [9.125, 9.214, 9.474], [0.079, 6.466, 7.735], [0.395, 3.449, 3.39], [7.991, 3.706, 6.948], [3.349, 10.288, 1.924], [2.024, 1.437, 3.112], [10.447, 6.619, 4.481], [4.138, 5.671, 2.403], [0.798, 8.904, 0.407], [7.343, 10.664, 7.745], [10.772, 6.746, 10.195], [9.205, 2.806, 10.531], [1.363, 9.652, 3.793], [7.789, 0.552, 10.745], [5.19, 0.42, 0.168], [0.7, 6.991, 1.948], [2.421, 4.768, 0.502], [2.536, 4.879, 6.886], [1.426, 0.228, 6.328], [10.01, 4.877, 1.071], [10.27, 1.999, 6.804], [6.537, 1.506, 5.639], [4.86, 3.575, 6.631], [4.822, 0.749, 7.938], [7.883, 2.222, 2.226], [7.496, 4.752, 0.402], [3.346, 2.094, 0.107], [2.716, 2.574, 8.036], [10.102, 1.174, 2.732], [5.263, 6.153, 10.602], [5.594, 3.228, 0.838], [6.622, 8.83, 10.628], [4.526, 8.631, 9.539], [9.062, 7.674, 6.399], [10.145, 4.635, 6.173], [4.838, 8.651, 5.113], [4.599, 1.609, 2.507], [6.766, 10.357, 4.291], [3.843, 0.144, 4.582], [8.742, 2.742, 4.77], [9.159, 7.993, 1.072], [2.065, 9.549, 8.856], [5.69, 8.975, 2.19], [7.229, 6.049, 5.8], [8.088, 10.153, 2.257], [3.694, 9.715, 6.983], [7.596, 7.915, 3.714], [2.994, 7.728, 3.614], [0.615, 2.321, 0.987], [8.563, 5.293, 3.316], [1.136, 1.078, 9.302], [6.556, 2.763, 9.134], [10.079, 10.792, 0.397], [6.149, 3.825, 4.067], [10.156, 10.198, 7.58], [2.16, 7.676, 6.455], [9.648, 0.056, 5.174], [2.344, 6.779, 9.16], [6.767, 8.738, 6.515], [1.989, 5.467, 4.118]], "Si": [[3.434, 0.653, 3.103], [6.993, 9.285, 3.094], [9.016, 4.418, 10.71], [3.437, 6.145, 3.786], [4.698, 1.867, 0.91], [3.595, 3.885, 7.61], [0.865, 6.041, 9.087], [10.61, 0.433, 6.413], [9.376, 3.209, 6.18], [0.641, 2.075, 2.596], [10.656, 7.594, 0.691]], "Ti": [[8.406, 8.992, 7.54], [9.191, 1.462, 0.889], [5.918, 4.308, 9.803], [4.813, 9.294, 0.637], [6.428, 3.276, 5.782], [5.966, 7.295, 9.26], [3.162, 8.147, 8.223], [8.564, 6.725, 4.626], [5.606, 7.203, 5.925], [8.321, 9.501, 0.284], [3.616, 6.018, 0.677]], "Zr": [[1.097, 5.909, 6.015], [7.065, 3.984, 2.361], [8.563, 5.811, 7.593], [5.663, 10.432, 6.172], [1.732, 2.975, 10.225], [2.73, 0.547, 7.927], [1.945, 8.769, 2.169], [0.198, 10.141, 9.553], [2.739, 9.192, 5.174], [6.425, 0.841, 9.215], [10.696, 5.273, 2.91], [8.355, 0.939, 3.957]]}}, "structure_relaxed_by_dft": {"cubic_cell_side_angstrom": 10.795, "positions_angstrom": {"O": [[7.682, 7.533, 8.516], [4.505, 6.029, 4.966], [6.61, 5.457, 8.562], [9.169, 5.021, 9.214], [4.174, 4.338, 9.095], [3.449, 7.895, 0.895], [0.931, 4.433, 9.167], [4.836, 7.145, 7.617], [9.109, 9.175, 9.453], [0.09, 6.466, 7.716], [0.374, 3.412, 3.416], [7.962, 3.701, 6.934], [3.348, 10.261, 1.9], [2.04, 1.442, 3.097], [10.44, 6.612, 4.464], [4.129, 5.647, 2.37], [0.794, 8.877, 0.412], [7.346, 10.645, 7.72], [10.756, 6.724, 10.182], [9.203, 2.794, 10.45], [1.381, 9.658, 3.769], [7.786, 0.562, 10.717], [5.184, 0.437, 0.17], [0.697, 6.967, 1.955], [2.364, 4.763, 0.514], [2.524, 4.879, 6.894], [1.419, 0.238, 6.301], [9.997, 4.841, 1.073], [10.241, 2.003, 6.784], [6.492, 1.517, 5.641], [4.851, 3.586, 6.651], [4.807, 0.744, 7.931], [7.895, 2.238, 2.194], [7.492, 4.738, 0.383], [3.301, 2.094, 0.169], [2.721, 2.573, 8.058], [10.082, 1.127, 2.74], [5.279, 6.166, 10.583], [5.569, 3.245, 0.838], [6.599, 8.819, 10.6], [4.522, 8.647, 9.5], [9.047, 7.659, 6.376], [10.105, 4.64, 6.15], [4.826, 8.621, 5.09], [4.623, 1.592, 2.52], [6.73, 10.342, 4.27], [3.841, 0.13, 4.579], [8.711, 2.732, 4.749], [9.13, 7.98, 1.084], [2.06, 9.518, 8.829], [5.647, 8.942, 2.188], [7.215, 6.028, 5.772], [8.049, 10.119, 2.242], [3.689, 9.681, 6.967], [7.544, 7.89, 3.716], [2.974, 7.686, 3.607], [0.558, 2.286, 0.997], [8.555, 5.284, 3.311], [1.125, 1.067, 9.277], [6.551, 2.761, 9.117], [10.047, 10.739, 0.404], [6.131, 3.829, 4.054], [10.134, 10.184, 7.564], [2.153, 7.663, 6.454], [9.595, 0.045, 5.165], [2.357, 6.757, 9.152], [6.75, 8.718, 6.49], [1.984, 5.422, 4.099]], "Si": [[3.441, 0.643, 3.096], [6.948, 9.253, 3.084], [9.015, 4.401, 10.667], [3.433, 6.102, 3.766], [4.686, 1.874, 0.921], [3.586, 3.897, 7.63], [0.872, 6.027, 9.069], [10.578, 0.437, 6.388], [9.341, 3.207, 6.156], [0.635, 2.046, 2.612], [10.622, 7.567, 0.701]], "Ti": [[8.396, 8.992, 7.514], [9.22, 1.482, 0.878], [5.932, 4.308, 9.787], [4.786, 9.27, 0.62], [6.399, 3.284, 5.773], [5.968, 7.308, 9.249], [3.165, 8.126, 8.185], [8.56, 6.714, 4.611], [5.602, 7.18, 5.907], [8.304, 9.498, 0.29], [3.6, 5.983, 0.638]], "Zr": [[1.087, 5.902, 6.001], [7.056, 4.0, 2.356], [8.534, 5.801, 7.572], [5.637, 10.411, 6.138], [1.702, 2.948, 10.196], [2.72, 0.545, 7.905], [1.944, 8.736, 2.155], [0.201, 10.096, 9.532], [2.735, 9.153, 5.156], [6.419, 0.833, 9.192], [10.694, 5.244, 2.907], [8.324, 0.934, 3.926]]}}, "run_times": ["melt and quench on the learned potential PET-MAD-S 1.6 (with VASP's single points, to correct its pressure), 6 runs (96 to 102 atoms): 5,176 to 7,459 s each on 4 vCPUs (AMD EPYC, Intel Xeon).", "r²SCAN+rVV10 relaxation in VASP, 6 runs (96 to 102 atoms): 293 to 1,981 s each on 16 vCPUs (AMD EPYC, Intel Xeon).", "r²SCAN response to a field in VASP, 4 runs (96 to 102 atoms): 1,771 to 2,439 s each on 16 vCPUs (AMD EPYC, Intel Xeon).", "r²SCAN+rVV10 force constants in VASP, 4 runs (96 to 102 atoms): 723 to 1,022 s each on 16 vCPUs (AMD EPYC, Intel Xeon).", "r²SCAN+rVV10 elastic constants in VASP, 6 runs (96 to 102 atoms): 764 to 1,335 s each on 16 vCPUs (AMD EPYC).", "HSE06 levels in VASP, 4 runs (96 to 102 atoms): 257 to 330 s each on 16 vCPUs (AMD EPYC).", "r²SCAN optical spectrum in VASP, 4 runs (96 to 102 atoms): 712 to 1,220 s each on 16 vCPUs (AMD EPYC, Intel Xeon)."]}